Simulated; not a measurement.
{"formula": "Gd3ONSe2", "space_group": "C2/m", "property": "dielectric response", "method": {"name": "r²SCAN finite displacements for the vibrations and the Born charges, by forces and Berry phases, and HSE06 perturbation theory for the electronic permittivity, at 0 K, in its magnetic order", "program": "dft", "known_error": "In our tests of this method on magnetic insulators in which HSE06 gave a value, most of them with a U, the electronic permittivity was typically 5% from the measured one (12 crystals, whose mean errors reached 10%), and the static one typically 7% (15, many measured at room temperature, whose mean errors reached 21%)."}, "notes": ["The indices and the reflectance, at normal incidence, hold well below the gap and above the vibrations, and the polarisability is by Clausius and Mossotti's relation. A single permittivity is a mean over directions, and the single index and the reflectance follow from the mean electronic permittivity. The principal indices are listed lowest first, and the birefringence is their spread.", "Tensors have x along a and y in the plane of a and b, and a Born tensor is that of the atom at its site's listed position, with a row for each direction of the field. An element's sites are numbered in the structure's order.", "The listed frequencies are harmonic, at Γ and transverse, with each degenerate set given once. Stability away from Γ wasn't calculated.", "The remaining notes are on the crystal's structure and ground state.", "The gap in r²SCAN is typically 20 to 30% too narrow, by our tests.", "r²SCAN can choose the wrong magnetic order, or give one to a crystal that really has none."], "caution": "Some of these results are doubtful; see the notes after them.", "structure": {"cell": {"a": 15.625, "b": 3.953, "c": 9.8, "beta": 97.49}, "sites": [["Gd", "4i", 0.0448, 0, 0.2611], ["Gd", "4i", 0.1963, 0, 0.6745], ["Gd", "4i", 0.3912, 0, 0.054], ["O", "4i", 0.4647, 0, 0.8608], ["N", "4i", 0.0972, 0, 0.8115], ["Se", "4i", 0.2124, 0, 0.1504], ["Se", "4i", 0.3714, 0, 0.5267]], "relaxed_in": "r²SCAN", "starting_structure": "a calculated one from the Materials Project"}, "values": {"static_permittivity": 15.9, "electronic_permittivity": 5.92, "ionic_permittivity": 9.95, "refractive_index": 2.43, "principal_refractive_indices": [2.386, 2.445, 2.467], "birefringence": 0.081, "reflectance_below_the_gap": 0.174, "electronic_polarisability_Å3_per_formula_unit": 22.2, "static_permittivity_tensor": [[17.5, 0, -1.2], [0, 16.3, 0], [-1.2, 0, 13.9]], "electronic_permittivity_tensor": [[5.86, 0, 0.14], [0, 6.09, 0], [0.14, 0, 5.81]], "born_charges_e": [{"site": "Gd1", "mean": 4.07, "tensor": [[5.0, 0, 0.76], [0, 4.18, 0], [0.68, 0, 3.03]]}, {"site": "Gd2", "mean": 3.59, "tensor": [[3.18, 0, -0.41], [0, 3.65, 0], [-0.41, 0, 3.92]]}, {"site": "Gd3", "mean": 3.82, "tensor": [[3.76, 0, 0.03], [0, 3.82, 0], [0.08, 0, 3.87]]}, {"site": "O", "mean": -2.93, "tensor": [[-3.09, 0, 0.08], [0, -3.01, 0], [0.12, 0, -2.69]]}, {"site": "N", "mean": -3.67, "tensor": [[-4.47, 0, 0.27], [0, -3.36, 0], [0.34, 0, -3.19]]}, {"site": "Se1", "mean": -2.36, "tensor": [[-2.45, 0, -0.29], [0, -2.38, 0], [-0.48, 0, -2.24]]}, {"site": "Se2", "mean": -2.51, "tensor": [[-1.93, 0, -0.44], [0, -2.91, 0], [-0.33, 0, -2.7]]}], "infrared_active_frequencies_cm-1": [59, 83, 103, 113, 123, 136, 141, 147, 148, 167, 178, 201, 334, 355, 403, 407, 463, 586], "permittivity_that_each_adds": [1.91, 0.37, 0.12, 0.0, 0.5, 0.22, 0.3, 0.32, 1.28, 0.36, 1.23, 0.15, 1.39, 0.07, 0.06, 0.82, 0.58, 0.28], "other_optical_frequencies_cm-1": [59, 70, 72, 80, 85, 103, 110, 121, 138, 153, 154, 167, 171, 179, 187, 303, 373, 404, 407, 506, 580], "highest_polar_longitudinal_frequency_cm-1": 649}, "ground_state": {"method": "r²SCAN", "program": "dft", "energy_above_hull_meV_per_atom": 1, "magnetic_order": "antiferromagnetic", "kind_of_order_is_decided_in_this_method": false}, "notes_on_the_results": {"notes": ["Those differ slightly, which adds to the error of any difference between the runs, and can by itself fail a check.", "Perturbation theory here doesn't take r²SCAN with spin, so the electronic permittivity is HSE06's, on the same structure. The field's k-mesh was a little too coarse. So HSE06's response is corrected by half of the change that PBEsol shows from that mesh to a converged one, since HSE06's electronic permittivity changed by about that share in our tests. Uncorrected, the mean electronic permittivity is 5.83.", "Of the 9.95 that the ions add to the mean permittivity, 1.91 comes from the vibration at 59 cm⁻¹ (kinetic energy 87% Se and 13% Gd), 1.39 from that at 334 cm⁻¹ (61% O and 33% N) and 1.28 from that at 148 cm⁻¹ (68% Se and 32% Gd). The polar vibrations' mean frequency, weighted by what each adds and taken over inverse squares, is 109 cm⁻¹.", "The lowest optical vibration's kinetic energy is 87% Se and 13% Gd, and the highest one's 88% N.", "The structure's symmetry forbids piezoelectricity.", "For comparison, the crystal was relaxed again and calculated wholly in PBEsol. Its volume there is 4.0% smaller. Its gap on the k-mesh is then 1.65 eV. That gives a mean electronic permittivity of 7.55 and a static one of 17.7, with the lowest vibration at 57 cm⁻¹. That relaxation, and any run in PBEsol with phonons or Berry phases, count in this record's times, but not in its values.", "The remaining notes are on the crystal's structure and ground state.", "The magnetic order is undecided, since the lowest states are too close to rank with confidence."]}, "run_times": {"this_property": ["r²SCAN finite-difference Γ-point phonons with their ground state (28 atoms, 40 k-points, spin-polarised): 24 min on 16 vCPUs (AMD EPYC).", "r²SCAN single point with Berry-phase polarisation, 29 runs (28 atoms, 128 k-points, spin-polarised): 47 s to 7.6 min each on 16 vCPUs (AMD EPYC), summing to 89 min.", "HSE06 single point (28 atoms, 12 k-points, spin-polarised): 72 s on 16 vCPUs (AMD EPYC).", "HSE06 DFPT permittivity and Born charges with their ground state (28 atoms, 12 k-points, spin-polarised): 76 min on 32 vCPUs (AMD EPYC).", "PBEsol single point (28 atoms, 24 k-points, spin-polarised): 30 s on 4 vCPUs (AMD EPYC).", "PBEsol single point, 2 runs (28 atoms, 80 k-points, spin-polarised): 25 to 28 s each on 16 vCPUs (AMD EPYC).", "PBEsol single point with band energies, 4 runs (28 atoms, 80 k-points, spin-polarised): from 29 s (bands at 5 k-points) to 66 s (bands at 62 k-points) on 16 vCPUs (AMD EPYC), summing to 3.3 min.", "PBEsol DFPT permittivity and Born charges with their ground state (28 atoms, 12 k-points, spin-polarised): 9.8 min on 16 vCPUs (AMD EPYC).", "PBEsol DFPT permittivity and Born charges with their ground state (28 atoms, 40 k-points, further k-points of its own for the field's response, spin-polarised): 5.2 min on 16 vCPUs (AMD EPYC).", "PBEsol relaxation (28 atoms, 24 k-points, spin-polarised, 6 steps): 25 s on 16 vCPUs (AMD EPYC).", "PBEsol DFPT Γ-point phonons, permittivity and Born charges with their ground state (28 atoms, 40 k-points, further k-points of its own for the field's response, spin-polarised): 10 min on 16 vCPUs (AMD EPYC).", "Together these used 79 vCPU-hours."]}}